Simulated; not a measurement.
{"formula": "La2Ag4Zn3", "space_group": "Fmmm", "property": "plasma frequency and Fermi velocity", "method": {"name": "r²SCAN", "program": "The DFT code and BoltzTraP2 26.3.1", "known_error": "In our tests on 28 metals, its plasma frequencies missed the measured ones by 13% in the median and were mostly too high, most of all in the magnets Fe and FeSn, at 1.7 and 2.6 times the measured."}, "notes": ["BoltzTraP2 interpolated the bands from 1337 irreducible k-points. The sums over the Fermi surface are at 300 K, without spin–orbit coupling. The plasma frequency is Drude's, unscreened. All electrons are taken to have one mean free path λ, which isn't calculated. Correlations that make electrons heavier are left out."], "structure": {"cell": {"a": 5.393, "b": 9.509, "c": 14.382}, "sites": [["La", "8i", 0, 0, 0.3679], ["Ag", "16m", 0, 0.1673, 0.1687], ["Zn", "4a", 0, 0, 0], ["Zn", "8e", 0.25, 0.25, 0]], "relaxed_in": "r²SCAN", "starting_structure": "a calculated one from the Alexandria database"}, "values": {"plasma_frequency_eV": 3.91, "rms_fermi_velocity_1e5_m_per_s": 4.97, "resistivity_times_mean_free_path_1e-16_ohm_m2": 17.0, "lowest_plasma_frequency_eV": 3.59, "highest_plasma_frequency_eV": 4.24, "resistivity_times_mean_free_path_along_best_axis_1e-16_ohm_m2": 14.4, "resistivity_times_mean_free_path_along_worst_axis_1e-16_ohm_m2": 18.9}, "ground_state": {"method": "r²SCAN", "program": "dft", "energy_above_hull_meV_per_atom": 19, "magnetic_order": "none"}, "notes_on_the_results": {"notes": ["The plasma frequency is 4.24 eV along b, 3.87 along c and 3.59 along a, with a root mean square of 3.91. On their own k-mesh, these sums have 0.48 states per eV and atom at the Fermi level.", "The resistivity times λ is 14.4 × 10⁻¹⁶ Ω m² along b, 18.4 along c and 18.9 along a, with a harmonic mean of 17.0."]}, "run_times": {"this_property": ["r²SCAN single point with band energies (9 atoms, 240 k-points, bands at 90 k-points): 26 s on 4 vCPUs (AMD EPYC).", "r²SCAN single point with band energies, 6 runs (9 atoms, 240 k-points): from 12 s (bands at 195 k-points) to 43 s (bands at 1,337 k-points) on 16 vCPUs (AMD EPYC), summing to 2.1 min.", "BoltzTraP2, band interpolation and Boltzmann transport, 4 runs (9 atoms, 5 bands): from 5 s (90 irreducible k-points) to 16 s (1,337 irreducible k-points) on 4 vCPUs (AMD EPYC), summing to 33 s.", "Together these used 38 vCPU-minutes."]}}